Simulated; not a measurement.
{"formula": "Nb2CAs", "space_group": "P6_3/mmc", "property": "the optical frequencies, with the atoms that move in each", "method": {"name": "lattice dynamics at Γ, starting from the crystal as relaxed in BEEF-vdW", "program": "VASP 6.6.1", "run_in": "BEEF-vdW", "as_run": ["VASP calculated the vibrations at Γ from displacements in BEEF-vdW, for the relaxed crystal."], "in_general": "The harmonic frequencies at the zone centre of the primitive cell are calculated in the ground state's own method and magnetic order, for a metal or an insulator. They leave out the longitudinal shift, anharmonicity and the rest of the zone, so they can't show that a crystal is stable. Against 15 or more crystals' measurements, r²SCAN's and HSE06's highest frequency was typically 2 or 3% off, more if soft. Our DFT code gives the force constants, or VASP the forces on displaced atoms, from which our own scripts take them. The scripts impose the crystal's symmetry and the acoustic sum rule, and find the modes."}, "notes": ["VASP calculated the vibrations at Γ from displacements in BEEF-vdW, for the relaxed crystal."], "structure": {"cell": {"a": 3.338, "c": 12.014}, "sites": [["Nb", "4f", "1/3", "2/3", 0.5939], ["C", "2a", 0, 0, 0], ["As", "2c", "1/3", "2/3", 0.25]], "relaxed_in": "BEEF-vdW", "starting_structure": "a calculated one from the Materials Project"}, "values": {"lowest_optical_vibration_at_Γ_in_cm⁻¹": 109, "highest_vibration_at_Γ_without_the_longitudinal_shift_in_cm⁻¹": 597}, "notes_on_the_results": {"notes": ["Optical vibrations at Γ in cm⁻¹, each with the element that has the largest share of its kinetic energy: 109 (×2, 94% Nb), 130 (×2, 67% As), 146 (97% Nb), 187 (63% As), 191 (×2, 100% Nb), 197 (×2, 73% As), 229 (×2, 67% Nb), 249 (71% As), 274 (100% Nb), 280 (63% Nb), 523 (96% C), 524 (97% C), 588 (×2, 94% C), 597 (×2, 94% C).", "Each element's frequency in cm⁻¹, if one of its atoms moved in every primitive cell, all in step, with the other atoms held, as a root mean square over sites and directions: Nb 198, C 556 and As 188. That leaves out the forces between an atom and its own copies, the nearest 3.3 Å away, so an atom that moved alone could be far faster. The root mean square of all the frequencies at Γ, with the three acoustic ones as zero, is 325 cm⁻¹."]}, "run_times": {"this_calculation": ["VASP, BEEF-vdW forces in one displaced cell for Γ phonons, 5 runs (8 atoms, 900 k-points): 2.9 to 9.3 min each on 16 vCPUs, summing to 33 min."]}}